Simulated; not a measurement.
{"formula": "RbCrCl3", "space_group": "C2/c", "property": "Bader charges", "method": {"name": "r²SCAN+U+rVV10 (U = 1 eV on Cr), with Bader's analysis of the density", "program": "our DFT code", "known_error": "In our tests on over 100 crystals, our DFT code's and VASP's mean charges of an element differed by 0.01 e in the median, and by about 0.3 e at most, in perchlorates, where our DFT code's match a calculation with all the electrons."}, "notes": ["A Bader charge is not an oxidation state: in a salt it's usually smaller, and in an alloy it also counts how the atoms share the space.", "Our own script averages the atoms' charges, and gives any maximum of the density on a bond between two like atoms of a non-metal or metalloid to those atoms.", "The remaining notes are on the crystal's structure and ground state.", "In our tests on five chlorides and bromides, the gap in r²SCAN with a U was up to 1.5 eV too narrow.", "r²SCAN+U+rVV10 can choose the wrong magnetic order, or give one to a crystal that really has none."], "values": {"mean_charges_e": {"Rb": 0.88, "Cr": 1.36, "Cl": -0.75}, "mean_basin_volumes_Å3": {"Rb": 28.1, "Cr": 11.3, "Cl": 30.1}}, "structure": {"cell": {"a": 12.09, "b": 6.942, "c": 12.392, "beta": 93.18}, "sites": [["Rb", "8f", 0.166, 0.4816, 0.3712], ["Cr", "4a", 0, 0, 0], ["Cr", "4e", 0, 0.9653, 0.25], ["Cl", "8f", 0.0789, 0.2136, 0.1399], ["Cl", "8f", 0.0841, 0.2738, 0.6427], ["Cl", "8f", 0.1674, 0.0144, 0.9073]], "relaxed_in": "r²SCAN+U+rVV10 (U = 1 eV on Cr)", "starting_structure": "a calculated one from the Materials Project"}, "ground_state": {"method": "r²SCAN+U+rVV10", "program": "our DFT code", "energy_above_hull_meV_per_atom": 0, "magnetic_order": "ferrimagnetic"}, "notes_on_the_results": {"notes": ["The remaining notes are on the crystal's structure and ground state.", "The crystal's relaxation began in space group C2 with 20 atoms in the primitive cell, and ended within 0.03 Å of the higher symmetry of space group C2/c.", "Its opposed Cr moments are equal, as in an antiferromagnet, and it counts as ferrimagnetic only because no symmetry relates their sites."]}, "run_times": {"this_property": ["Our DFT code, r²SCAN+U+rVV10 single point with Bader charges (20 atoms, 80 k-points, spin-polarised): 57 s on 16 vCPUs (AMD EPYC)."]}}